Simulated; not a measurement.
{"formula": "K2CrNp2S6", "space_group": "C2/m", "property": "orbital make-up of the electronic states", "method": {"name": "r²SCAN+rVV10, with Löwdin's projections of the states", "program": "our DFT code", "known_error": "In our tests on 61 crystals, our DFT code and VASP agreed within 0.05 eV on a centre and 1 point on a share nine times in ten, but another choice of orbitals often changes a share by 10 to 60% of itself, and typically moves a centre by 0.1 eV, or by 0.3 for an early metal's d and 0.7 for a metal's p."}, "notes": ["Our DFT code projects the states on free atoms' orbitals, made orthogonal by Löwdin's method, and our own script averages over energy, so counts and shares are approximate.", "A shell's centre is the mean energy of the middle 80% of its filled states, over all its element's atoms, and its marks are the means around their 10% and 90% points. Its count includes its share of the bonds, so a formally empty shell has one too.", "Energies are from the valence-band top, and states are counted down to −12 eV, or −17 for K 3p, Cr 3d, Np 6d and S 3p. A shell may have gaps between its marks, so its centre is a mean and needn't be a level. Weight in a distant band can pull a mark far out, and the centre too.", "In reality the 5f states of Np are much changed by spin–orbit coupling and by correlation, which are left out, so their figures are only a rough guide.", "The shares of the highest filled and the lowest empty state are means over any states that are degenerate with them. Those within 0.3 eV can differ, since a flatter band nearby can outweigh that state.", "The rest of the states lies in shells that aren't named, such as most elements' outer s, or in no orbital, as between the atoms. Most metals' empty p shells aren't projected on, so their neighbours' counts and shares take in part of that weight.", "The d shell of Np is wide enough to take in part of the neighbours' states, so its weight in the filled states can be too high.", "The remaining notes are on the crystal's structure and ground state.", "A partly filled 5f shell has several states in r²SCAN, and a calculation can end in one that is up to 0.1 eV per atom above the lowest, with another gap and another ranking of the magnetic orders.", "The ground state's moments on neptunium are the spins alone, without the orbital moments that spin–orbit coupling brings. The real moments on neptunium, and their order, may be quite different, or they may vanish.", "r²SCAN puts the filled 5f levels of neptunium too high and the empty ones too low, so the real gap may be much wider than r²SCAN's.", "The ground state's two gaps alone don't show whether spin–orbit coupling has inverted the bands.", "With spin–orbit coupling a gap in r²SCAN+rVV10 is usually too narrow, unless the bands are inverted, so it needn't be nearer the real one than the gap without.", "r²SCAN+rVV10 can choose the wrong magnetic order, or give one to a crystal that really has none."], "caution": "The crystal's structure or ground state is in some doubt; see the notes after the results.", "values": {"filled_shells": {"K 3p": {"electrons_per_atom": 6.0, "centre_eV": -14.36, "lower_mark_eV": -14.5, "upper_mark_eV": -14.1}, "Cr 3d": {"electrons_per_atom": 4.6, "centre_eV": -2.81, "lower_mark_eV": -4.9, "upper_mark_eV": -1.5}, "Np 6d": {"electrons_per_atom": 2.1, "centre_eV": null, "lower_mark_eV": null, "upper_mark_eV": -2.3}, "Np 5f": {"electrons_per_atom": 4.0, "centre_eV": -0.96, "lower_mark_eV": -2.5, "upper_mark_eV": -0.2}, "S 3p": {"electrons_per_atom": 4.7, "centre_eV": -3.08, "lower_mark_eV": -4.5, "upper_mark_eV": -1.9}}, "shares_within_0.3_eV_of_the_valence_band_top_percent": {"Np 5f": 84, "S 3p": 10, "Np 6d": 3, "Cr 3d": 2, "the rest": 2}, "shares_within_0.3_eV_of_the_conduction_band_bottom_percent": {"Np 5f": 66, "S 3p": 13, "Cr 3d": 10, "Np 6d": 9, "the rest": 4}, "shares_of_the_highest_filled_state_percent": {"Np 5f": 81, "S 3p": 15, "Np 6d": 2, "Cr 3d": 1, "the rest": 2}, "shares_of_the_lowest_empty_state_percent": {"Np 5f": 65, "Cr 3d": 12, "S 3p": 9, "Np 6d": 9, "the rest": 5}, "other_spins_edge_below_the_valence_band_top_eV": 1.69, "other_spins_edge_above_the_conduction_band_bottom_eV": 0.81, "top_and_bottom_have_opposite_spins": false}, "structure": {"cell": {"a": 6.767, "b": 11.53, "c": 7.749, "beta": 107.34}, "sites": [["K", "4g", 0, 0.1718, 0], ["Cr", "2c", 0, 0, 0.5], ["Np", "4h", 0, 0.3336, 0.5], ["S", "4i", 0.2345, 0, 0.3084], ["S", "8j", 0.2201, 0.1527, 0.6935]], "relaxed_in": "r²SCAN+rVV10", "starting_structure": "a calculated one from the Alexandria database"}, "ground_state": {"method": "r²SCAN+rVV10", "program": "our DFT code", "energy_above_hull_meV_per_atom": 70, "magnetic_order": "ferromagnetic", "kind_of_order_is_decided_in_this_method": false}, "notes_on_the_results": {"notes": ["Part of Np 6d lies far down, among the s bands, which pull its lower mark down to −12.9 eV, and can pull its centre too, which comes out at −5.08 eV, so neither is given as a value.", "The highest energy at which K 3p holds most of the states is −14.21 eV, and the next band begins 0.40 eV above that.", "The remaining notes are on the crystal's structure and ground state.", "The magnetic order is undecided, since an order that lay near or below parallel spins in rougher runs has no final run on this structure.", "Relaxing the crystal in its magnetic order failed or led to another order, so its structure is not its own minimum.", "A distortion to a lower symmetry shifts atoms by up to 0.07 Å, which is averaged out in the structure that is given."]}, "run_times": {"this_property": ["Our DFT code, r²SCAN+rVV10 single point with density of states, 2 runs (11 atoms, 800-point k-mesh for the density of states, spin-polarised): 5.5 min (100 k-points) and 11 min (384 k-points) on 16 vCPUs (Intel Xeon)."]}}